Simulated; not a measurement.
{"formula": "YFeW2O8", "space_group": "P-1", "property": "relaxed structure and formation energy", "method": {"name": "r²SCAN+U (U = 2.5 eV on Fe and 3 eV on W)", "program": "dft", "known_error": "On oxides and halides with a U in our tests, it missed measured formation enthalpies by 0.03 eV per atom and volumes by 1% on average. Its competing phases and elements may have used one too. Put on one zero, their energies agreed within 0.13 meV per atom in nine of ten, but about one magnetic run in fifty ended in another state."}, "notes": ["A learned potential took the relaxation's first steps, and DFT finished it. No distortion of lower symmetry was looked for, except any that an order of spins or orbitals brings, so the crystal may be unstable against one.", "The values with spin–orbit coupling rest on a further run, with no atom moved and the spins started along c. All the others leave it out.", "The hull is built from a list of measured and predicted phases of these elements, in the same method. Most of those were relaxed by a learned potential and then loosely by DFT, which in a few left the potential's cell as it was.", "The energies of the metals with a U, and of O₂, F₂ and Cl₂, each have a shift that is fitted to measured formation enthalpies.", "A label such as W1 counts that element's sites, in the structure's order.", "The formation energy is relative to hcp Y (ferromagnetic in r²SCAN, unlike the real metal; the moments lower that metal by about 40 meV per Y atom), Fe's fitted energy, W's fitted energy and O₂'s fitted energy.", "Its gap is called direct or indirect in the zone of the magnetic cell, which is twice as large as the crystal's primitive cell and folds its bands.", "The formation energy isn't corrected for spin–orbit coupling.", "The gap in r²SCAN+U may be too narrow, but a U on Mo or W can also open a gap in a crystal that is really a metal.", "The magnetic orders were compared without spin–orbit coupling, which is strong on W, and can change which is lowest.", "r²SCAN+U can choose the wrong magnetic order, or give one to a crystal that really has none."], "caution": "Some of these results are doubtful; see the notes after them.", "structure": {"cell": {"a": 5.047, "b": 5.713, "c": 10.049, "alpha": 90.96, "beta": 84.73, "gamma": 88.66}, "sites": [["Y", "2i", 0.229, 0.2067, 0.2613], ["Fe", "2i", 0.2507, 0.2018, 0.7348], ["W", "2i", 0.2456, 0.6812, 0.4898], ["W", "2i", 0.2497, 0.6807, 0.0063], ["O", "2i", 0.0237, 0.4429, 0.6217], ["O", "2i", 0.0447, 0.3905, 0.0951], ["O", "2i", 0.0811, 0.8706, 0.1331], ["O", "2i", 0.1275, 0.9134, 0.6157], ["O", "2i", 0.3998, 0.8778, 0.8884], ["O", "2i", 0.3913, 0.8725, 0.3526], ["O", "2i", 0.4548, 0.3865, 0.4036], ["O", "2i", 0.4667, 0.4089, 0.891]], "relaxed_in": "r²SCAN+U (U = 2.5 eV on Fe and 3 eV on W)", "before_relaxation": {"source": "a calculated one from the Materials Project", "space_group": "P-1", "cell": {"a": 5.216, "b": 5.847, "c": 10.079, "alpha": 89.93, "beta": 85.46, "gamma": 88.68}, "sites": [["Y", "2i", 0.2455, 0.1835, 0.2598], ["Fe", "2i", 0.2491, 0.1901, 0.736], ["W", "2i", 0.2424, 0.6662, 0.4939], ["W", "2i", 0.2482, 0.6691, 0.0061], ["O", "2i", 0.0428, 0.4202, 0.6182], ["O", "2i", 0.0543, 0.3872, 0.0962], ["O", "2i", 0.0883, 0.8623, 0.1327], ["O", "2i", 0.1211, 0.8917, 0.6185], ["O", "2i", 0.3878, 0.8742, 0.8851], ["O", "2i", 0.4023, 0.8681, 0.3549], ["O", "2i", 0.4307, 0.3851, 0.406], ["O", "2i", 0.4573, 0.4061, 0.8928]]}}, "values": {"formation_energy_eV_per_atom": -2.483, "energy_above_hull_meV_per_atom": 32, "band_gap_eV": 0.91, "gap_is_direct": false, "least_direct_gap_eV": 0.94, "density_g_per_cm3": 7.37, "volume_Å3_per_atom": 12.02, "magnetic_order": "antiferromagnetic", "kind_of_order_is_decided_in_this_method": true, "net_moment_μB_per_formula_unit": 0.0, "band_gap_with_spin_orbit_eV": 0.9, "dimensions_of_bonding": 3, "is_polar": false, "nearest_neighbours_Å": {"W–O": 1.78, "Fe–O": 1.97, "Y–O": 2.17}, "neighbours": {"Y": "7 O at 2.17 to 2.56 Å [1 more O at 3.06 Å]", "Fe": "6 O at 1.97 to 2.57 Å [FeO₆ octahedron, uneven bonds, angles 74 to 113°]", "W1": "6 O at 1.87 to 2.17 Å [WO₆ octahedron, uneven bonds, angles 72 to 116°]", "W2": "6 O at 1.78 to 2.14 Å [WO₆ octahedron, uneven bonds, angles 71 to 104°]", "O1": "2 W at 1.98 and 2.17 Å, 1 Fe at 2.17 Å and 1 Y at 2.56 Å", "O2 and O7": "2 W at 1.93 to 2.14 Å and 1 Y at 2.17 to 2.25 Å", "O3, O4 and O6": "1 W at 1.80 to 1.88 Å, 1 Fe at 1.97 to 2.16 Å and 1 Y at 2.22 to 2.46 Å", "O5": "1 W at 1.78 Å, 1 Y at 2.33 Å and 1 Fe at 2.57 Å", "O8": "2 W at 1.90 and 2.14 Å and 1 Fe at 2.32 Å"}, "shortest_distances_of_other_pairs_Å": {"W–W": 3.22, "Fe–W": 3.33, "Y–W": 3.34, "Y–Fe": 3.4}, "lowest_mixture_of_other_formulas": [{"formula": "FeWO4", "space_group": "P2/c", "share_of_atoms": 0.5, "formation_energy_eV_per_atom": -2.043, "structure_is_from": "the Materials Project"}, {"formula": "Y2WO6", "space_group": "P2/c", "share_of_atoms": 0.375, "formation_energy_eV_per_atom": -3.321, "structure_is_from": "the Materials Project"}, {"formula": "WO2", "space_group": "P4_2/mnm", "share_of_atoms": 0.125, "formation_energy_eV_per_atom": -1.988, "structure_is_from": "the Materials Project"}], "energy_above_that_mixture_meV_per_atom": 32}, "notes_on_the_results": {"notes": ["Through its 7 O, Y shares edges with 2 Fe and 2 W, and corners with 1 Fe and 6 W. Through its 6 O, Fe shares edges with 2 Y, and corners with 1 Y and 8 W. Through its 6 O, W1 shares edges with 2 Y and 2 W, and corners with 2 Y and 4 Fe. Through its 6 O, W2 shares edges with 2 W, and corners with 4 Y and 4 Fe.", "Another structure of this formula, one from the Materials Project in space group P1, lies 43 meV per atom above the crystal.", "Occupations of the d shells' natural orbitals, out of 1 for each spin, with U = 2.5 eV on Fe and 3 eV on W: Fe, majority 1.00 × 2, 0.99 × 2, 0.98 and minority 0.98, 0.14, 0.06, 0.04 × 2; W1, majority 0.96, 0.36 × 2, 0.31, 0.28 and minority 0.35 × 2, 0.28, 0.27, 0.21; W2, 0.39 × 2, 0.35, 0.34, 0.32 in both spins.", "The electrons with a U may settle in several states, and this is the lowest that a search found in this cell.", "A U works against bonds between atoms of Mo or W, and favours moments in their place. In our tests the U stretched the Mo–Mo pairs of four halides 0.6 to 0.7 Å beyond their measured lengths, which r²SCAN alone missed by 0.2 to 0.3. It stretched two other crystals' by 0.2, and left several as they were. In this crystal, atoms of Mo or W have moments, and their polyhedra share edges or faces. Not all such neighbours really bond. But if these do, their moments, their couplings and the gap may be false, and a form with shorter bonds may be more stable. An oxide may also seem much more stable than it is: of 36 with such moments, the U lowered the energy above the hull in 28, and by over 100 meV per atom in 11."]}, "run_times": {"relaxation_and_ground_state": ["The learned potential PET-OMat, first guess at the structure, which DFT may not use (24 atoms): 12 s on 4 vCPUs (Intel Xeon).", "r²SCAN+U single point, 35 runs: from 12 s (24 atoms, 72 k-points, light settings) to 77 s (48 atoms, 36 k-points, spin-polarised, light settings) on 16 vCPUs, summing to 24 min.", "r²SCAN+U single point, 3 runs (spin-polarised): from 45 s (48 atoms, 12 k-points, light settings) to 4.5 min (24 atoms, 192 k-points) on 4 vCPUs (Intel Xeon), summing to 6.1 min.", "r²SCAN+U single point (48 atoms, 12 k-points, spin-polarised, light settings): 3 s on one H100 GPU.", "r²SCAN+U search for the lowest filling of the orbitals (24 atoms, 12 k-points, spin-polarised, light settings): 2.4 min on 16 vCPUs (AMD EPYC).", "r²SCAN+U search for the lowest filling of the orbitals (48 atoms, 8 k-points, spin-polarised, light settings): 2.2 min on 4 vCPUs (Intel Xeon Platinum 8375C).", "r²SCAN+U relaxation, 2 runs (spin-polarised): 1.9 min (48 atoms, 36 k-points, 9 steps) and 11 min (24 atoms, 72 k-points, 22 steps) on 16 vCPUs.", "r²SCAN+U relaxation (24 atoms, 72 k-points, spin-polarised, 9 steps): 7 s on one H100 GPU.", "r²SCAN+U single point with band energies, 2 runs (48 atoms, 80 k-points, spin-polarised): 89 s (bands at 60 k-points) and 2.1 min (bands at 148 k-points) on 16 vCPUs (AMD EPYC).", "r²SCAN+U single point with band energies (48 atoms, 24 k-points, bands at 14 k-points, spin-polarised): 62 s on 4 vCPUs (Intel Xeon 6975P-C).", "r²SCAN+U+SOC single point with band energies (48 atoms, 24 k-points, bands at 14 k-points): 21 min on 16 vCPUs (AMD EPYC).", "Together these used 18 vCPU-hours and 11 s of an H100."]}}